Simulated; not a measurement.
{"formula": "TiWO4", "space_group": "P2/m", "property": "effective masses", "method": {"name": "r²SCAN+U without spin–orbit coupling or phonons, as the bare bands' conductivity masses, averaged over each edge's carriers at 300 K", "program": "The DFT code and BoltzTraP2 26.3.1", "known_error": "We have no test on magnets, whose masses depend strongly on the functional and the U."}, "notes": ["A carrier's mass is the harmonic mean over directions.", "The distance to the next band is the least at one k-point, among the states within 0.1 eV of the edge.", "The masses are averaged over magnetic domains.", "Spin–orbit coupling on its heavy atoms can change the masses markedly.", "The moments are held in their order, which a real crystal may have lost at 300 K. Another order, even of nearly the same energy, can halve or double a heavy mass.", "These masses can depend strongly on the U, and with the same U two codes differed by a quarter in one of our tests. Real carriers in such a crystal may hop as small polarons, which are left out.", "The remaining notes are on the crystal's structure and ground state.", "The gap in r²SCAN+U may be too narrow, but a U on Mo or W can also open a gap in a crystal that is really a metal.", "The magnetic orders were compared without spin–orbit coupling, which is strong on W, and can change which is lowest.", "r²SCAN+U can choose the wrong magnetic order, or give one to a crystal that really has none."], "caution": "The crystal's structure or ground state is in some doubt; see the notes after the results.", "values": {"electron_mass_mₑ": 2.8, "electron_masses_by_direction_mₑ": {"along b": 1.3, "at 4° from the normal to the bc plane": 3.5, "at 4° from c": 45}, "electron_density_of_states_mass_mₑ": 3.3, "effective_density_of_conduction_states_at_300_K_per_cm3": 1.5e+20, "distance_to_the_next_conduction_band_of_its_spin_eV": 0.0, "hole_mass_mₑ": 1.9, "hole_masses_by_direction_mₑ": {"at 15° from a": 1.3, "at 15° from the normal to the ab plane": 2.3, "along b": 2.9}, "hole_density_of_states_mass_mₑ": 1.7, "effective_density_of_valence_states_at_300_K_per_cm3": 5.8e+19, "distance_to_the_next_valence_band_of_its_spin_eV": 0.26}, "structure": {"cell": {"a": 4.703, "b": 2.992, "c": 14.124, "beta": 90.36}, "sites": [["Ti", "1a", 0, 0, 0], ["Ti", "2n", 0.4983, 0.5, 0.1593], ["W", "1h", 0.5, 0.5, 0.5], ["W", "2m", -0.0026, 0, 0.3257], ["O", "2m", 0.2824, 0, 0.4298], ["O", "2m", 0.304, 0, 0.7746], ["O", "2m", 0.315, 0, 0.0956], ["O", "2n", 0.1849, 0.5, 0.9354], ["O", "2n", 0.2157, 0.5, 0.6033], ["O", "2n", 0.212, 0.5, 0.2569]], "relaxed_in": "r²SCAN+U (U = 1.4 eV on Ti and 3 eV on W)", "starting_structure": "a calculated one from the Materials Project"}, "ground_state": {"method": "r²SCAN+U", "program": "dft", "energy_above_hull_meV_per_atom": 13, "magnetic_order": "antiferromagnetic"}, "notes_on_the_results": {"notes": ["The magnetic cell is twice as large as the crystal's primitive cell. That folds the bands, so the next band can be the same one, brought from another wavevector.", "The remaining notes are on the crystal's structure and ground state.", "One compound that might be among its lowest competing phases, W₈O₂₁ (from the Materials Project, space group Pbam, with 116 atoms in its primitive cell), went uncalculated, so the energy above the hull may be too low.", "In its magnetic order, a distortion shifts atoms by up to 0.01 Å, which is averaged out in the structure that is given.", "A U works against bonds between atoms of Mo or W, and favours moments in their place: in our tests with r²SCAN, it removed the pairs of MoO₂'s measured structure, and took the real La₂Mo₂O₇ from 9 to 67 meV per atom above the hull. Here such atoms have moments and lie near enough to bond, so those moments, the structure and any gap may be false, and the crystal may seem more stable than it is."]}, "run_times": {"this_property": ["r²SCAN+U single point with band energies, 5 runs (36 atoms, 96 k-points, spin-polarised): from 73 s (bands at 85 k-points) to 2.6 min (bands at 290 k-points) on 16 vCPUs (AMD EPYC), summing to 10 min.", "BoltzTraP2, band interpolation and Boltzmann transport (36 atoms, 20 bands, 586 irreducible k-points): 10 s on 4 vCPUs (AMD EPYC).", "Together these used 2.7 vCPU-hours."]}}